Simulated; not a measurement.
{"formula": "RbReCl6", "space_group": "R-3", "property": "magnetic ground state among collinear orders", "method": {"name": "r²SCAN+rVV10", "program": "dft", "known_error": "On oxides and halides that come out as metals without a U in our tests, it told rightly whether a magnet has a net moment or is an antiferromagnet in 25 of 44, and gave moments to 32 of 38 that have no magnetic order. Its competing phases and elements may have used any of our builds. Put on one zero, their energies agreed within 0.13 meV per atom in nine of ten, but about one magnetic run in fifty ended in another state."}, "notes": ["The moments are spins alone, and a site's is that within a sphere whose radius is about 0.4 of its atom's shortest bond. That holds only a third to three quarters of a 4d or 5d ion's spin.", "The values with spin–orbit coupling rest on a further run, with no atom moved and the spins started along c. All the others leave it out.", "The polarisation is averaged over about 0.1 eV.", "Without a U, r²SCAN+rVV10 can turn an insulating oxide or halide with moments into a metal.", "The magnetic orders were compared without spin–orbit coupling, which is strong on Re, and can change which is lowest.", "r²SCAN+rVV10 can give a metal moments that are too large, or that the real one lacks, and can choose the wrong order."], "caution": "Some of these results are doubtful; see the notes after them.", "structure": {"cell": {"a": 9.151, "c": 8.463}, "sites": [["Rb", "3a", 0, 0, 0], ["Re", "3b", 0, 0, 0.5], ["Cl", "18f", 0.0525, 0.2272, 0.659]], "relaxed_in": "r²SCAN+rVV10", "starting_structure": "a calculated one, made by putting other elements into a structure from the Materials Project or the Crystallography Open Database and relaxing it with the learned potential PET-OMat"}, "values": {"magnetic_order": "ferromagnetic", "kind_of_order_is_decided_in_this_method": true, "net_moment_μB_per_formula_unit": 2.0, "magnetisation_T": 0.11, "site_moments_μB": {"Re": 1.25}, "spin_polarisation_at_fermi_level_percent": 100, "whole_band_gap_of_the_insulating_spin_eV": 2.27, "with_spin_orbit": {"sizes_of_spin_moments_μB": {"Re": 1.2}, "net_spin_moment_μB_per_formula_unit": 1.94}, "without_it_on_the_same_k_points": {"sizes_of_spin_moments_μB": {"Re": 1.26}, "net_spin_moment_μB_per_formula_unit": 2.0}, "list_of_orders": [{"order": "parallel spins", "energy_meV_per_magnetic_atom": 0}, {"order": "spins opposed in 1/6 of the Re–Re pairs at 5.99 Å", "energy_meV_per_magnetic_atom": 12.9}, {"order": "spins opposed in 1/3 of the Re–Re pairs at 5.99 Å", "energy_meV_per_magnetic_atom": 34}, {"order": "spins opposed in 2/3 of the Re–Re pairs at 5.99 Å", "energy_meV_per_magnetic_atom": 51}, {"order": "spins opposed in all of the Re–Re pairs at 5.99 Å", "energy_meV_per_magnetic_atom": 109}]}, "ground_state": {"method": "r²SCAN+rVV10", "program": "dft", "energy_above_hull_meV_per_atom": 9}, "notes_on_the_results": {"notes": ["By their coarse meshes of k-points, the list's energies can be several meV off.", "Another structure of this formula, one from Alexandria in space group C2/c, lies 8 meV per atom below the crystal.", "This is the lowest state found from eight collinear starts. The list's distances and energies, per Re, are from rougher runs with fewer k-points, on the structure relaxed from parallel spins. With the two compared states relaxed and with the full k-points, the best other state of short period (spins opposed in 1/3 of the pairs at 5.99 Å) lies 23 meV per Re higher. An order that turns over less often, as with two layers up and two down, or unevenly, as with one spin in four, lies closer to parallel spins, at +12.5 meV per Re with the full k-points, but isn't counted as the best other state. The list leaves out the state without moments, which lies at +607.", "The Re ions lie on a symmetry axis and, by a rough count from the net moment, may have their d level partly filled. Uniform strains that split it led to no clearly lower state, but no run started from a Jahn–Teller distortion that alternates from ion to ion. So r²SCAN+rVV10 could have missed a gap that needs such a distortion, or an order of the orbitals or charges.", "It is a half-metal, with its gap in the minority spin.", "Spin–orbit coupling takes the ground state's density of states at the Fermi level from 0.42 to 0.32 per eV per atom."]}}